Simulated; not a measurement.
{"formula": "GdWO4Br", "space_group": "P-1", "property": "lattice thermal conductivity", "of": {"temperature_K": 600}, "method": {"name": "the phonons' Boltzmann equation with three-phonon, four-phonon and isotope scattering but none by spins, and wave-like tunnelling between branches, on forces from r²SCAN", "program": "The DFT code, phono3py 4.13 and FourPhonon 1.3, with our own scripts for the force constants", "known_error": "In our tests near 300 K, some in PBEsol, crystals that were too anharmonic for this method or had imaginary modes came out at 0.3 to 4 times the measured value."}, "notes": ["The crystal is taken as perfectly ordered, and any mixing of its elements on one kind of site, as in a solid solution, would usually lower the conductivity, and greatly if their masses differ widely.", "The forces are those of the ferrimagnetic state that was calculated, at 0 K. Heat that the spins carry is left out, and so is their scattering of phonons. That scattering would lower the lattice's part, above all where the spins are disordered. In our test at 300 K, MnF₂, MnO and MnTe, and NiO and Fe₂O₃ with a U, came out at 0.7 to 1.4 times their measured conductivities, but Cr₂O₃ at 3.4 times.", "An element's sites are numbered in the order in which the structure lists them.", "Wavevectors q are in the reciprocal axes of the conventional cell.", "The values leave out spin–orbit coupling.", "The remaining notes are on the crystal's structure and ground state.", "The gap in r²SCAN is typically 20 to 30% too narrow, by our tests.", "r²SCAN can choose the wrong magnetic order, or give one to a crystal that really has none."], "caution": "Some of these results are doubtful; see the notes after them.", "values": {"conductivity_W_per_m_K": null}, "structure": {"cell": {"a": 6.968, "b": 7.311, "c": 11.032, "alpha": 104.19, "beta": 107.91, "gamma": 93.75}, "sites": [["Gd", "2i", 0.1185, 0.3432, 0.2332], ["Gd", "2i", 0.1573, 0.1157, 0.7318], ["W", "2i", 0.2274, 0.8147, 0.133], ["W", "2i", 0.2694, 0.5904, 0.6261], ["O", "2i", 0.099, 0.013, 0.1803], ["O", "2i", 0.1316, 0.6425, 0.1985], ["O", "2i", 0.1577, 0.7871, 0.7007], ["O", "2i", 0.1606, 0.7323, 0.9592], ["O", "2i", 0.164, 0.5065, 0.4503], ["O", "2i", 0.2231, 0.4081, 0.6981], ["O", "2i", 0.4654, 0.3488, 0.332], ["O", "2i", 0.5054, 0.1241, 0.7944], ["Br", "2i", 0.2395, 0.0004, 0.4799], ["Br", "2i", 0.313, 0.2841, 0.0201]], "relaxed_in": "r²SCAN", "starting_structure": "a calculated one from the Materials Project"}, "ground_state": {"method": "r²SCAN", "program": "dft", "energy_above_hull_meV_per_atom": 0, "magnetic_order": "ferrimagnetic", "kind_of_order_is_decided_in_this_method": false}, "notes_on_the_results": {"notes": ["The conductivity isn't settled, since at 600 K the calculated widths of its phonons are on average 11.5% of their frequencies, and we trust this perturbation theory only up to 8%. Without four-phonon scattering, whose calculated rates are unsure once they are so high, the mean width would be 5.9%. The fitted force constants give no imaginary phonon.", "The solution itself came to 0.66 W/(m K), as a mean over directions. That and the figures below may be far off, and count as no values. In our tests, crystals that were too anharmonic mostly came out at 0.4 to 0.9 times their measured conductivities, but CuI at 4 times. The force constants were fitted to the forces in 142 randomly displaced supercells, with Born charges found by perturbation theory with PBEsol+U, on the crystal as relaxed in that, with a U of 6.2 eV on W.", "By direction, the solution came to 0.66 W/(m K) along a, 0.59 along b and 0.63 along c, and its principal values are 0.57, 0.59 and 0.81. The lowest lies 28° from b.", "The heat capacity is 2.10 MJ/(m³ K). In displacements as large as classical thermal motion's, the cubic forces are 21% of the harmonic ones. The strongest bonds set that figure, which says little of a loosely held atom. Over all the modes, most of which carry little heat, the phonons' widths are on average 11.5% of their frequencies, and would be 5.9% without four-phonon scattering. Four-phonon collisions make 46% of the scattering of those that carry the heat.", "Half of the heat is carried by phonons below 47 cm⁻¹, and nine tenths below 765, in a spectrum that reaches 993 and whose widest gap runs from 409 to 751. Half is carried by free paths of over 1.1 nm, in modes that hold 2.4% of the heat capacity. Half is carried by phonons that are faster than 1.5 km/s, and half by those that live longer than 0.86 ps. These medians follow whichever modes still carry the heat, so more scattering can raise them.", "By frequency, in steps of 100 cm⁻¹ from zero, the shares of the heat are 70, 13, 3, 4, 0, 0, 0, 1 and 6%, with 4% above 900. By branch, counted from the lowest at each wavevector, the first 6 carry 11, 23, 6, 7, 2 and 3%, and the other 78 together 47%.", "These are the 8 modes with the largest shares of the heat on this mesh of 245 wavevectors, each with its number of equivalent wavevectors, its frequency, speed and lifetime, and their joint share: branch 2 at q = (0, 1/7, 0), ×2, 13 cm⁻¹, 2.8 km/s, 16 ps, 6.8%; branch 2 at q = (0, 1/7, −1/5), ×2, 19 cm⁻¹, 3.4 km/s, 6.5 ps, 4.0%; branch 2 at q = (0, 0, 1/5), ×2, 14 cm⁻¹, 2.0 km/s, 12 ps, 2.5%; branch 2 at q = (1/7, 0, 0), ×2, 15 cm⁻¹, 2.1 km/s, 9.2 ps, 2.3%; branch 4 at q = (0, 1/7, −1/5), ×2, 28 cm⁻¹, 3.3 km/s, 3.0 ps, 1.7%; branch 4 at q = (0, 0, 1/5), ×2, 26 cm⁻¹, 3.3 km/s, 2.8 ps, 1.5%; branch 2 at q = (1/7, 0, −1/5), ×2, 18 cm⁻¹, 2.1 km/s, 5.3 ps, 1.3%; branch 2 at q = (0, 2/7, 0), ×2, 25 cm⁻¹, 2.7 km/s, 4.5 ps, 1.2%. The modes nearest Γ also stand for the longer waves that the mesh misses, so their shares, and those of the lowest frequencies, depend on the mesh. The four-phonon rates are sampled at random, so the lifetime and share of a mode that is scattered mostly that way can be far off.", "It would be 40% higher without four-phonon scattering, the same with one isotope of each element, and the same by relaxation times, which treat every collision as resisting the flow. Tunnelling between modes gives 66% of it, or 0.44 W/(m K), which is left out of the shares of the heat above. Our own correction for the longest sound waves, which phono3py's mesh samples poorly, gives 4% of the conductivity. In grains of 100 nm, whose walls scatter every phonon, it is 0.64 W/(m K), or 97% as much. That includes 0.44 W/(m K) of tunnelling, which was calculated again with the walls' scattering added to the modes' widths. Of the heat in those grains, tunnelling aside, half is carried below 51 cm⁻¹ and nine tenths below 783, and the lowest three branches carry 37%. With tunnelling, the conductivity within such a grain is 0.66 W/(m K) along a, 0.58 along b and 0.61 along c. Tunnelling isn't calculated again for the mean values without four-phonon scattering and with one isotope of each element, but is held at 0.44 W/(m K).", "By the fitted force constants, the lowest optical mode at Γ is 21 cm⁻¹, moving the atoms mostly along b, with 70% of its kinetic energy on Br (68% on Br2), 13% on O and 11% on Gd; and the lowest mode of the waves that double the cell, at q = (0, 0, 1/2), is 13 cm⁻¹, moving the atoms mostly along b, with 59% of its kinetic energy on Br (56% on Br2), 20% on Gd (18% on Gd1) and 11% on O. Under 40 cm⁻¹ the fit can be off by tens of cm⁻¹, and can hide a weak instability. A mode can be low because its atoms are heavy, so these shares needn't show which atom is held most loosely.", "At 600 K its phonons are strongly damped. Heat then also shifts their frequencies, which is left out, and can change the value by a third or more.", "A separate calculation of its harmonic spectrum, by frozen waves, found no imaginary mode at its own wavevectors.", "The remaining notes are on the crystal's structure and ground state.", "The magnetic order is undecided, since the lowest states are too close to rank with confidence. Its opposed Gd moments are equal, as in an antiferromagnet, and it counts as ferrimagnetic only because no symmetry relates their sites."]}, "run_times": {"this_property": ["Drawing of randomly displaced supercells: 4 s on 4 vCPUs (AMD EPYC).", "r²SCAN single point, 146 runs (spin-polarised): from 24 s (84 atoms, 4 k-points) to 3.5 min (140 atoms, 4 k-points) on 16 vCPUs, summing to 3.2 h.", "PBEsol+U single point, 2 runs (28 atoms, spin-polarised): 13 s (20 k-points) and 36 s (84 k-points) on 16 vCPUs (Intel Xeon).", "PBEsol+U relaxation (28 atoms, 20 k-points, spin-polarised, 9 steps): 60 s on 16 vCPUs (Intel Xeon).", "PBEsol+U single point with band energies, 2 runs (28 atoms, 84 k-points, spin-polarised): 92 s (bands at 69 k-points) and 1.8 min (bands at 108 k-points) on 16 vCPUs (Intel Xeon).", "PBEsol+U DFPT permittivity and Born charges with their ground state (28 atoms, 40 k-points, further k-points of its own for the field's response, spin-polarised): 6.0 min on 16 vCPUs (Intel Xeon).", "phono3py and FourPhonon, phonon Boltzmann transport with three-phonon scattering and randomly sampled four-phonon processes, after a fit of force constants to given forces (28 atoms, 245 three-phonon q-points): 28 min on 32 vCPUs (Intel Xeon).", "Together these used 69 vCPU-hours."]}}